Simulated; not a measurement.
{"formula": "CoPdP2O7", "space_group": "C2", "property": "refractive index and optical absorption", "method": {"name": "r²SCAN+U by independent particles, moved to HSE06's gap, without excitons, local fields, phonons or spin–orbit coupling", "program": "dft", "known_error": "We have no test on magnets, and in our tests on 54 other crystals with direct gaps over 1.2 eV, it missed the refractive index measured below the gap by 3% on average."}, "notes": ["The onsets share the error of HSE06's gap. In our tests on 44 magnetic insulators of 3d metals, HSE06 missed the measured gap, mostly an edge of absorption, by 0.7 eV on average, and was usually too wide.", "The remaining notes are on the crystal's structure and ground state.", "In our tests on oxides, the gap in r²SCAN with a U missed measured ones by 0.5 eV on average, and was about as often too wide as too narrow.", "r²SCAN+U can choose the wrong magnetic order, or give one to a crystal that really has none."], "caution": "Some of these results are doubtful; see the notes after them.", "structure": {"cell": {"a": 6.957, "b": 8.409, "c": 4.569, "beta": 107.74}, "sites": [["Co", "2a", 0, 0, 0], ["Pd", "2a", 0, 0.6241, 0], ["P", "4c", 0.1935, 0.3226, 0.414], ["O", "2b", 0, 0.3786, 0.5], ["O", "4c", 0.1352, 0.8154, 0.2771], ["O", "4c", 0.1673, 0.1636, 0.2647], ["O", "4c", 0.223, 0.4608, 0.2116]], "relaxed_in": "r²SCAN+U (U = 2.3 eV on Co)", "starting_structure": "a calculated one from the Open Quantum Materials Database"}, "values": {"refractive_index_at_long_wavelengths": 1.88, "electronic_permittivity": 3.55, "refractive_index_at_589_nm": 1.97, "refractive_index_at_589_nm_by_polarisation": {"at 30° from a": 1.73, "at 47° from c": 2.06, "along b": 2.09}, "birefringence_at_long_wavelengths": 0.282, "birefringence_at_589_nm": 0.361, "abbe_number": null, "onset_of_direct_absorption_at_1_per_μm_eV": 2.77, "onset_above_band_gap_eV": 0.1, "onset_of_direct_absorption_at_10_per_μm_eV": 3.26, "direct_absorption_at_589_nm_per_μm": 0, "efficiency_of_an_ideal_solar_cell_0.5_μm_thick_by_direct_absorption_percent": 7.4}, "ground_state": {"method": "r²SCAN+U", "program": "dft", "energy_above_hull_meV_per_atom": 60, "magnetic_order": "antiferromagnetic"}, "notes_on_the_results": {"notes": ["Every transition is moved up by 1.68 eV, which makes the least direct gap 2.67 eV, as in HSE06. That is also its band gap.", "The transition across r²SCAN+U's least direct gap is forbidden or nearly so: its Kane energy 2|p|²/m is under 0.01 eV. The first transition at that point whose mean Kane energy is 1 eV or more lies 2.87 eV higher.", "Some polarisation reaches 1 per μm at 2.74 eV, and at 2.90 eV all of them do, a spread of 0.15 eV. The first polarisation lies perpendicular to the ab plane and the last at 6° from a, 83° apart.", "Up to 10 eV, the mean ε₂, smoothed by 0.1 eV, has peaks of 2.3 at 3.5 eV, 1.1 at 4.8 eV, 2.1 at 6.3 eV and 1.4 at 7.9 eV.", "The mean index rises by 0.0970 from 656 to 486 nm, for an Abbe number of 10.0, which doesn't count, since the crystal absorbs at or near those wavelengths.", "Sunlight (AM1.5G) offers 4.3 mA/cm² above the band gap of 2.67 eV, of which a film 500 nm thick on a mirror, with no reflection at its front, absorbs 3.4. With only the radiative loss of a perfect absorber with that gap, a film's efficiency would be 7.4%. That is as uncertain as the absorption near the edge.", "The shift exceeds the gap that it corrects, so the strength of the absorption near the edge is uncertain. Where that absorption is strong, the index is uncertain too, even at long wavelengths. In a magnet one shift for all transitions is crude, and those within an ion's own shell, which colour many such crystals, are missing."]}, "run_times": {"this_property": ["HSE06 single point with band energies (22 atoms, 30 k-points, bands at 7 k-points, spin-polarised): 1.9 min on 16 vCPUs (AMD EPYC).", "r²SCAN+U single point with independent-particle optics (22 atoms, 144 k-points, 166 bands, k·p interpolation between the k-points, spin-polarised): 1.9 min on 16 vCPUs (AMD EPYC).", "r²SCAN+U single point with independent-particle optics (22 atoms, 144 k-points, 1 k-point for the optics, 48 empty bands, spin-polarised): 68 s on 16 vCPUs (AMD EPYC).", "Together these used 79 vCPU-minutes."]}}